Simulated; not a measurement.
{"formula": "MgIrCuSn", "space_group": "F-43m", "property": "Mössbauer parameters", "of": {"nucleus": "193Ir"}, "method": {"name": "r²SCAN", "program": "dft", "known_error": "In our tests its isomer shifts missed 7 measured ones by 0.12 mm/s on average, of a range of 2.5, but none was in an alloy."}, "notes": ["The parameters are for atoms at rest. They are calculated with harder PAW data than usual. Velocities are for the γ ray of 73 keV.", "The isomer shift is against Ir metal, from the density at the nucleus by a straight line that is fitted to the measured shifts of 7 sites. So few sites make the known error itself unsure, and five of them are complex ions, which we calculated in salts of our own choice.", "The values leave out spin–orbit coupling."], "caution": "The crystal's structure or ground state is in some doubt; see the notes after the results.", "values": {"sites": {"Ir": {"isomer_shift_mm_per_s": -0.05, "quadrupole_splitting_mm_per_s": 0}}}, "structure": {"cell": {"a": 6.326}, "sites": [["Mg", "4a", 0, 0, 0], ["Ir", "4c", 0.25, 0.25, 0.25], ["Cu", "4d", 0.75, 0.75, 0.75], ["Sn", "4b", 0.5, 0.5, 0.5]], "relaxed_in": "r²SCAN", "starting_structure": "a calculated one from the Alexandria database"}, "ground_state": {"method": "r²SCAN", "program": "dft", "energy_above_hull_meV_per_atom": 106, "magnetic_order": "none"}, "notes_on_the_results": {"notes": ["By Löwdin's projections, Ir's d orbitals hold 8.53 electrons. These counts move charge from anions to cations, so they compare only between sites with like neighbours, and to about 0.03 electron.", "The remaining notes are on the crystal's structure and ground state.", "The crystal's relaxation moved far from the starting structure.", "The crystal's relaxation began in space group I-4m2 with 4 atoms in the primitive cell, and ended within 0.03 Å of the higher symmetry of space group F-43m."]}, "run_times": {"this_property": ["r²SCAN single point with electric field gradients (4 atoms, 25×25×25 k-mesh, 800 eV cutoff): 39 s on 16 vCPUs (AMD EPYC).", "r²SCAN single point with electric field gradients (4 atoms, 18×18×18 k-mesh, 800 eV cutoff): 2.4 min on 4 vCPUs (Intel Xeon).", "r²SCAN single point (4 atoms, 15×15×15 k-mesh): 54 s on 4 vCPUs (Intel Xeon).", "Together these used 24 vCPU-minutes."]}}